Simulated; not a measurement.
{"formula": "K3Pa4O12", "space_group": "Im-3m", "property": "relaxed structure and formation energy", "method": {"name": "r²SCAN", "program": "dft", "known_error": "On compounds of Pa to Cm in our tests, with or without rVV10, it missed over 50 measured formation enthalpies by 0.07 to 0.08 eV per atom and 147 volumes by 2.2% on average. Its competing phases and elements may have used any of our builds. Put on one zero, their energies agreed within 0.13 meV per atom in nine of ten, but about one magnetic run in fifty ended in another state."}, "notes": ["A learned potential took the relaxation's first steps, and DFT finished it. No distortion of lower symmetry was looked for, except any that an order of spins or orbitals brings, so the crystal may be unstable against one.", "The values with spin–orbit coupling rest on a further run, with no atom moved. All the others leave it out. With Pa to Cm we haven't tested the coupling's effect on the formation energy against measurement, and it can differ much between functionals and between programs.", "The hull is built from a list of measured and predicted phases of these elements, in the same method. Most of those were relaxed by a learned potential and then loosely by DFT, which in a few left the potential's cell as it was.", "In our tests the cohesive energies of Th to Cm missed by up to 1 eV per atom.", "The states at the Fermi level are averaged over about 0.1 eV.", "The formation energy is relative to bcc K, tetragonal Pa and O₂ molecules.", "Our list of phases has no other structure of this formula, so none was compared.", "Few compounds of Pa have been made, so a missing competing phase is likelier than usual.", "Protactinium has no stable isotope, so this crystal is radioactive."], "caution": "Some of these results are doubtful; see the notes after them.", "values": {"formation_energy_eV_per_atom": -3.296, "energy_above_hull_meV_per_atom": 85, "cohesive_energy_eV_per_atom": 6.57, "band_gap_eV": 0.0, "states_at_fermi_level_per_eV_per_atom": 0.43, "unenhanced_sommerfeld_coefficient_mJ_per_K2_per_mol_of_atoms": 1.0, "density_g_per_cm3": 6.33, "volume_Å3_per_atom": 17.03, "magnetic_order": "none", "formation_energy_with_spin_orbit_eV_per_atom": -3.341, "band_gap_with_spin_orbit_eV": 0.0, "dimensions_of_bonding": 3, "is_polar": false, "nearest_neighbours_Å": {"Pa–O": 2.16, "K–O": 2.99}, "neighbours": {"K": "12 O (4 at 2.99 and 8 at 3.06 Å) [KO₁₂ cuboctahedron]", "Pa": "6 O at 2.16 Å [PaO₆ octahedron]", "O": "2 Pa at 2.16 Å (176° apart) and 3 K (1 at 2.99 and 2 at 3.06 Å)"}, "shortest_distances_of_other_pairs_Å": {"K–Pa": 3.75}, "lowest_mixture_of_other_formulas": [{"formula": "KPaO3", "space_group": "Pm-3m", "share_of_atoms": 0.526, "formation_energy_eV_per_atom": -3.368, "structure_is_from": "the Materials Project"}, {"formula": "K2Pa4O11", "space_group": "R-3c", "share_of_atoms": 0.447, "formation_energy_eV_per_atom": -3.594, "structure_is_by_analogy": true}, {"formula": "O2", "space_group": "C2/m", "share_of_atoms": 0.026, "formation_energy_eV_per_atom": -0.028, "structure_is_from": "the Materials Project"}], "energy_above_that_mixture_meV_per_atom": 85}, "structure": {"cell": {"a": 8.65}, "sites": [["K", "6b", 0, 0.5, 0.5], ["Pa", "8c", 0.25, 0.25, 0.25], ["O", "24h", 0, 0.2558, 0.2558]], "relaxed_in": "r²SCAN", "before_relaxation": {"source": "a calculated one from the Alexandria database", "space_group": "Im-3m", "cell": {"a": 8.705}, "sites": [["K", "6b", 0, 0.5, 0.5], ["Pa", "8c", 0.25, 0.25, 0.25], ["O", "24h", 0, 0.2554, 0.2554]]}}, "notes_on_the_results": {"notes": ["Through its 6 O, Pa shares corners with 6 Pa (Pa–O–Pa 176°). That count leaves out K.", "The relaxation ended with a net 0.26 μB in its cell of 19 atoms, which counts as only a trace, so the final run had no spin.", "By the formula's charges, its anions' p bands have holes, which r²SCAN tends to spread too far. A real crystal would probably trap those, on single anions or between two, and so have a gap."]}, "run_times": {"relaxation_and_ground_state": ["The learned potential PET-MAD, first guess at the structure, which DFT may not use (19 atoms): 9 s on 4 vCPUs (AMD EPYC).", "r²SCAN single point, 4 runs (19 atoms): from 12 s (3×3×3 k-mesh, spin-polarised) to 34 s (7×7×7 k-mesh) on 4 vCPUs (Intel Xeon), summing to 76 s.", "r²SCAN relaxation, 2 runs (19 atoms, 5×5×5 k-mesh, spin-polarised, 5 steps): 13 to 20 s each on 16 vCPUs (Intel Xeon).", "r²SCAN single point with band energies (19 atoms, 6×6×6 k-mesh, bands at 47 k-points): 15 s on 16 vCPUs (Intel Xeon).", "r²SCAN single point with density of states (19 atoms, 4×4×4 k-mesh, 8×8×8 k-mesh for the density of states): 16 s on 4 vCPUs (Intel Xeon).", "r²SCAN+SOC single point with density of states (19 atoms, 4×4×4 k-mesh, 8×8×8 k-mesh for the density of states): 29 s on 16 vCPUs (Intel Xeon).", "Together these used 27 vCPU-minutes."]}}